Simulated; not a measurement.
{"formula": "MgO", "crystal": "MgO", "space_group": "Fm-3m", "property": "how much a point defect lowers the lattice thermal conductivity", "of": {"defect": "As between the atoms", "charge": -1, "unpaired_electrons": 0, "masses_amu": {"As": 74.9}, "1e20_per_cm3_as_percent_of_the_atoms": 0.092}, "series": ["Defects between the atoms in MgO, at a charge of −1, as scatterers of heat", "As between the atoms in MgO, at each charge, as a scatterer of heat", "As between the atoms in different crystals, at a charge of −1, as a scatterer of heat"], "method": {"programs": "VASP 6.6.1 for the forces, phono3py 4.13 for three-phonon scattering and the Boltzmann equation, FourPhonon 1.3 for four-phonon scattering, and our own scripts for the sum over the three lowest branches, isotope scattering (by Tamura's formula), relaxations, force constants and T-matrix", "steps": ["The defect's spin and starting structure were taken from a separate search of ours in VASP, among several structures. By that search's energies in r²SCAN, set against HSE06's band edges, this is its stable charge for Fermi levels from 3.97 to 5.71 eV above the valence-band top, in a gap of 6.54 eV.", "It was relaxed in r²SCAN in supercells of 64 and 216 sites, and from r²SCAN's structure in HSE06 and in PBEsol in 64, each at that method's own lattice constants, in a uniform background charge. Since one k-point can distort a defect in the small supercell, r²SCAN relaxed it there with 4 symmetric ones, and the force that one alone then leaves was taken out of the other two methods' relaxations. Its distances and stretching constants are given for the large supercell in r²SCAN, and for the small one in the other two.", "In each of those, force constants were calculated for the guest and its first neighbours, and for any far-moved or spin-bearing atoms and their neighbours, by moves of ±0.02 Å, with symmetry used for equivalent atoms. In r²SCAN's small supercell that was done for the nearest 21 atoms, out to about the second neighbours, and every method takes the outer ones' part from there. HSE06 and PBEsol take the change from the small supercell to the large one from r²SCAN. Further out, to about 8 Å, the change in the force constants comes from the defect's strain and the pure crystal's third-order constants.", "Each phonon's rate of scattering is the T-matrix's, which holds to all orders for one defect in an endless crystal (after Mingo and others, 2010). It's averaged over the defect's orientations, multiplied by the concentration, and added to the phonon's other rates. A rate that is given for a frequency is a weighted mean over the phonons within about 12% of it, each scaled to it as the fourth power (or within about 20% and as the square, for the pure crystal's). So near a sharp resonance it can be far from the rate at that very frequency. Mass and bonds interfere, so their separate parts don't add up to the whole. A resonance here is a frequency at which one scattering channel's phase shift rises through an odd multiple of π/2, where that channel scatters as strongly as it can. It may be sharp or very broad, and is counted only if the shift goes on by at least 0.1π before it falls back. The shifts are found with the crystal's spectrum smoothed over about 0.2% of its highest frequency, so a resonance that needs a sharper feature of that spectrum, such as a flat band's edge, isn't counted. In 200 tests on coarser grids of frequencies and wavevectors, 96% gave the same result within 3%. In the others the lowest resonance moved by up to 60%, or was found on only one grid.", "The pure crystal was relaxed in each method, at 0 K and with no thermal expansion. HSE06's was relaxed in r²SCAN with the hybrid's change in the forces and stress added, as found in a supercell of 64 atoms.", "Its harmonic force constants come from moving each atom by ±0.02 Å, in r²SCAN in a supercell of 216 atoms. HSE06's and PBEsol's are those, plus the method's own difference from r²SCAN in 64 atoms. Each supercell has one k-point, away from Γ, and a cutoff of 420 eV. The dipoles' long-range part has VASP's Born charges in PBEsol, and the electronic permittivity in r²SCAN from our DFT code. It's multiplied by 1.01 in HSE06 and 0.92 in PBEsol, as fitted to their distant force constants.", "Its third- and fourth-order constants were fitted to the forces in small, randomly shaken supercells, in r²SCAN and in PBEsol. HSE06 has no fit of its own. It takes r²SCAN's, with the third order multiplied by 0.98, the ratio of the two methods' cubic forces in one shaken supercell.", "The conductivity is the lattice's alone, with three-phonon, four-phonon and natural isotope scattering, and is a mean over directions unless one is named. Relaxation times were summed over a mesh of 29,791 wavevectors, except in the three lowest branches, which our own script summed over 6,000 distinct ones that crowd towards Γ. There the three- and four-phonon rates are interpolated, with the three-phonon ones near Γ calculated on meshes two and four times as fine. For longer waves than were calculated, both are taken to fall as the square of the frequency. What the full solution of the Boltzmann equation adds to the relaxation times' result was taken from a mesh of 9,261 wavevectors, and the tunnelling between branches was added."], "known_error": "This method missed our pass mark against measurements at 300 K. For 11 impurities that give few free carriers, r²SCAN's added thermal resistivity is typically off by a factor of 1.6, either way, where the mark was 1.5. The worst three are off by 2.5 to 3, and the conductivity itself typically by 22%. Of 21 pairs of their samples that differ clearly, 15 are in the right order. A twelfth impurity gave no result. No oxide or interstitial is in that check. It's much worse for dopants that give free carriers. For five in Si, 3C-SiC and GaN, the measured added resistivity is typically four times r²SCAN's, and can be far more, probably because the carriers' own scattering is left out. So these values aren't those of a crystal with that many free carriers. The change in the force constants is cut off beyond the nearest atoms, in every method alike. Against r²SCAN's own forces for a frozen sound wave, on ten dopants, that put the bonds' part of the scattering off by about 10% in the middle of the acoustic band, and by a typical factor of 1.5 (2.7 at worst) at the lowest frequencies tested, either way. Against published calculations of 12 defects, r²SCAN's added resistivity is within 40% for nine. For three shallow dopants it's about two to four times smaller than theirs, which we haven't explained."}, "results": {"r²SCAN": {"mean_conductivity_at_300_K_without_free_carriers_W_per_m_K": {"pure": 50.4, "1e17 per cm³": 50.3, "1e18 per cm³": 49.7, "1e19 per cm³": 44.7, "1e20 per cm³": 25.7, "1e21 per cm³": 7.82}, "defects_per_cm3_that_lower_it_by": {"a tenth": 8.6e+18, "half": 1e+20}, "with_1e20_defects_per_cm3": {"fall_at_300_K_percent": 49, "added_thermal_resistivity_at_300_K_m_K_per_kW": 19, "conductivity_at_300_K_with_part_of_the_scattering_W_per_m_K": {"the change of the bonds alone, as if the guest had no mass": 25.8}, "other_conductivities_W_per_m_K": {"at 200 K": {"pure": 81.8, "with_defects": 31.4}, "at 400 K": {"pure": 36.0, "with_defects": 21.5}, "at 600 K": {"pure": 22.3, "with_defects": 15.7}, "with boundaries that limit free paths to 20 nm, at 300 K": {"pure": 19.7, "with_defects": 12.9}, "with boundaries that limit free paths to 100 nm, at 300 K": {"pure": 32.9, "with_defects": 17.8}, "with boundaries that limit free paths to 1000 nm, at 300 K": {"pure": 44.2, "with_defects": 21.8}}, "below_which_half_of_the_heat_is_carried_by_relaxation_times_at_300_K": {"frequency_THz": {"pure": 6.9}, "free_path_nm": {"pure": 33}}, "mean_scattering_rates_of_phonons_at_300_K_per_ns": {"2 THz": {"by_the_defects": 32, "by_their_bonds_alone": 30, "in_the_pure_crystal": 55}, "3 THz": {"by_the_defects": 480, "by_their_bonds_alone": 440, "in_the_pure_crystal": 140}, "4 THz": {"by_the_defects": 720, "by_their_bonds_alone": 540, "in_the_pure_crystal": 300}, "6 THz": {"by_the_defects": 340, "by_their_bonds_alone": 370, "in_the_pure_crystal": 330}, "8 THz": {"by_the_defects": 260, "by_their_bonds_alone": 260, "in_the_pure_crystal": 370}, "12 THz": {"by_the_defects": 350, "by_their_bonds_alone": 350, "in_the_pure_crystal": 540}}}, "lowest_resonance": {"frequency_THz": 3.0}, "the_guest's_neighbours": [{"to": "1 O", "distance_Å": 1.79, "stretching_constant_eV_per_Å2": 26.0}, {"to": "3 Mg", "distance_Å": 2.26, "stretching_constant_eV_per_Å2": 13.6}], "principal_stiffnesses_against_moving_that_atom_alone_eV_per_Å2": {"As": [22.3, 22.3, 38.1]}}, "HSE06": {"mean_conductivity_at_300_K_without_free_carriers_W_per_m_K": {"pure": 51.2, "1e17 per cm³": 51.2, "1e18 per cm³": 50.5, "1e19 per cm³": 45.3, "1e20 per cm³": 25.8, "1e21 per cm³": 7.79}, "defects_per_cm3_that_lower_it_by": {"a tenth": 8.4e+18, "half": 1e+20}, "with_1e20_defects_per_cm3": {"fall_at_300_K_percent": 50, "added_thermal_resistivity_at_300_K_m_K_per_kW": 19, "conductivity_at_300_K_with_part_of_the_scattering_W_per_m_K": {"the change of the bonds alone, as if the guest had no mass": 26.0}, "other_conductivities_W_per_m_K": {"at 200 K": {"pure": 83.3, "with_defects": 31.4}, "at 400 K": {"pure": 36.7, "with_defects": 21.7}, "at 600 K": {"pure": 22.6, "with_defects": 15.9}, "with boundaries that limit free paths to 20 nm, at 300 K": {"pure": 19.8, "with_defects": 13.0}, "with boundaries that limit free paths to 100 nm, at 300 K": {"pure": 33.2, "with_defects": 17.9}, "with boundaries that limit free paths to 1000 nm, at 300 K": {"pure": 44.8, "with_defects": 21.9}}, "below_which_half_of_the_heat_is_carried_by_relaxation_times_at_300_K": {"frequency_THz": {"pure": 6.8}, "free_path_nm": {"pure": 34}}, "mean_scattering_rates_of_phonons_at_300_K_per_ns": {"2 THz": {"by_the_defects": 36, "by_their_bonds_alone": 33, "in_the_pure_crystal": 53}, "3 THz": {"by_the_defects": 500, "by_their_bonds_alone": 420, "in_the_pure_crystal": 130}, "4 THz": {"by_the_defects": 770, "by_their_bonds_alone": 570, "in_the_pure_crystal": 290}, "6 THz": {"by_the_defects": 330, "by_their_bonds_alone": 350, "in_the_pure_crystal": 330}, "8 THz": {"by_the_defects": 260, "by_their_bonds_alone": 250, "in_the_pure_crystal": 370}, "12 THz": {"by_the_defects": 350, "by_their_bonds_alone": 350, "in_the_pure_crystal": 540}}}, "lowest_resonance": {"frequency_THz": 3.0}, "the_guest's_neighbours": [{"to": "1 O", "distance_Å": 1.78, "stretching_constant_eV_per_Å2": 27.5}, {"to": "3 Mg", "distance_Å": 2.23, "stretching_constant_eV_per_Å2": 14.6}], "principal_stiffnesses_against_moving_that_atom_alone_eV_per_Å2": {"As": [22.0, 22.0, 38.1]}}, "PBEsol": {"mean_conductivity_at_300_K_without_free_carriers_W_per_m_K": {"pure": 50.5, "1e17 per cm³": 50.5, "1e18 per cm³": 49.8, "1e19 per cm³": 44.7, "1e20 per cm³": 25.4, "1e21 per cm³": 7.53}, "defects_per_cm3_that_lower_it_by": {"a tenth": 8.4e+18, "half": 1e+20}, "with_1e20_defects_per_cm3": {"fall_at_300_K_percent": 50, "added_thermal_resistivity_at_300_K_m_K_per_kW": 20, "conductivity_at_300_K_with_part_of_the_scattering_W_per_m_K": {"the change of the bonds alone, as if the guest had no mass": 25.5}, "other_conductivities_W_per_m_K": {"at 200 K": {"pure": 81.1, "with_defects": 30.6}, "at 400 K": {"pure": 36.2, "with_defects": 21.3}, "at 600 K": {"pure": 22.3, "with_defects": 15.6}, "with boundaries that limit free paths to 20 nm, at 300 K": {"pure": 20.0, "with_defects": 13.0}, "with boundaries that limit free paths to 100 nm, at 300 K": {"pure": 33.5, "with_defects": 17.9}, "with boundaries that limit free paths to 1000 nm, at 300 K": {"pure": 44.8, "with_defects": 21.8}}, "below_which_half_of_the_heat_is_carried_by_relaxation_times_at_300_K": {"frequency_THz": {"pure": 6.9}, "free_path_nm": {"pure": 30}}, "mean_scattering_rates_of_phonons_at_300_K_per_ns": {"2 THz": {"by_the_defects": 32, "by_their_bonds_alone": 29, "in_the_pure_crystal": 55}, "3 THz": {"by_the_defects": 470, "by_their_bonds_alone": 330, "in_the_pure_crystal": 150}, "4 THz": {"by_the_defects": 740, "by_their_bonds_alone": 550, "in_the_pure_crystal": 290}, "6 THz": {"by_the_defects": 320, "by_their_bonds_alone": 330, "in_the_pure_crystal": 310}, "8 THz": {"by_the_defects": 250, "by_their_bonds_alone": 250, "in_the_pure_crystal": 350}, "12 THz": {"by_the_defects": 350, "by_their_bonds_alone": 360, "in_the_pure_crystal": 550}}}, "lowest_resonance": {"frequency_THz": 3.0}, "the_guest's_neighbours": [{"to": "1 O", "distance_Å": 1.8, "stretching_constant_eV_per_Å2": 24.6}, {"to": "3 Mg", "distance_Å": 2.24, "stretching_constant_eV_per_Å2": 14.2}], "principal_stiffnesses_against_moving_that_atom_alone_eV_per_Å2": {"As": [20.8, 20.8, 34.5]}}}, "agreement": "At 300 K, 1e20 of these defects per cm³ lower the mean conductivity by 49% in r²SCAN, 50% in HSE06 and 50% in PBEsol. So the methods agree closely on the added resistivity, whose largest value is 1.03 times the smallest. The lowest resonance is at 3.0 THz in r²SCAN, 3.0 THz in HSE06 and 3.0 THz in PBEsol.", "structure": {"host": {"cell_in_Å": {"r²SCAN": {"a": 4.193}, "HSE06": {"a": 4.197}, "PBEsol": {"a": 4.208}}, "sites_in_r²SCAN": [["Mg", "4a", 0.0, 0.0, 0.0], ["O", "4b", 0.5, 0.5, 0.5]], "starting_structure": "a measured one from the Crystallography Open Database"}, "the_guest's_place_in_r²SCAN_as_fractions_of_the_cell": [0.546, 0.046, 0.954], "nearby_atoms_in_r²SCAN_in_Å_from_the_guest_with_x_along_a_and_y_in_the_plane_of_a_and_b": [["As", 0.0, 0.0, 0.0], ["O", -1.03, -1.03, 1.03], ["Mg", -0.28, 2.22, 0.28], ["Mg", 2.22, -0.28, 0.28], ["Mg", -0.28, -0.28, -2.22], ["Mg", -2.48, -0.15, 0.15], ["Mg", -0.15, -0.15, 2.48], ["Mg", -0.15, -2.48, 0.15], ["O", 2.01, 2.01, 0.19], ["O", -0.19, 2.01, -2.01], ["O", 2.01, -0.19, -2.01], ["O", -0.21, 2.0, 2.38], ["O", -2.38, 2.0, 0.21], ["O", 2.0, -0.21, 2.38], ["O", -2.38, -0.21, -2.0], ["O", 2.0, -2.38, 0.21], ["O", -0.21, -2.38, -2.0]]}, "notes": {"on all the methods": ["These values are for this defect alone, spread at random, with no clusters or precipitates. The higher concentrations may be far more than the crystal can dissolve.", "A charged defect comes with free carriers or with other defects that balance its charge, and their own scattering is left out, as is any heat that carriers conduct. For a shallow dopant, the free carriers can scatter more than the dopant does.", "The charge's pull on the ions is included only within the supercell. In 16 tests in r²SCAN, carrying it on to 11 Å by Coulomb's law typically raised the added resistivity by about 10% (from −4 to +21%), so it's probably a little low here, unless other charges screen that pull. The rates at the lowest frequencies typically rose by half, and at most nearly threefold, while some others fell. In 56 more tests it moved the lowest resonance by over 10% in about a tenth, and at most by a factor of two.", "Spin–orbit coupling is left out.", "In r²SCAN, the added resistivity at 1e20 per cm³ changes by 0.79% without the finest mesh of wavevectors, by relaxation times, and by 3.6% if the second neighbours' own force constants come from the strain alone.", "The pure crystal's own force constants and scattering rates were calculated once beforehand, in 138 core-hours, which the runs below leave out.", "VASP prints its BRMIX warning once in a charged cell's first, rough run, since that starts from neutral atoms' density. That one is harmless."]}, "run_times": ["r²SCAN relaxation in VASP, 2 runs (65 to 217 atoms): 586 to 1,155 s each on 32 vCPUs (AMD EPYC).", "r²SCAN relaxation in VASP (65 atoms): 41 s on 16 vCPUs (AMD EPYC).", "r²SCAN force constants in VASP (65 atoms): 1,233 s on 16 vCPUs (Intel Xeon).", "the change in the force constants, and the supercell's stability, 8 runs: 2 to 3 s each on 4 vCPUs (AMD EPYC, Intel Xeon).", "r²SCAN force constants in VASP, 3 runs (217 atoms): 1,414 to 2,977 s each on 32 vCPUs (AMD EPYC).", "the T-matrix, and the Boltzmann equation in phono3py, 3 runs: 383 to 559 s each on 16 vCPUs (AMD EPYC).", "the scattering's phase shifts, for any resonances, 3 runs: 85 to 94 s each on 16 vCPUs (AMD EPYC).", "HSE06 relaxation in VASP (65 atoms): 261 s on 16 vCPUs (Intel Xeon).", "HSE06 force constants in VASP (65 atoms): 1,992 s on 16 vCPUs (AMD EPYC).", "PBEsol relaxation in VASP (65 atoms): 72 s on 16 vCPUs (AMD EPYC).", "PBEsol force constants in VASP (65 atoms): 381 s on 16 vCPUs (AMD EPYC)."]}